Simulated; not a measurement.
{"formula": "LiPdIn2", "space_group": "Fm-3m", "property": "Raman spectrum", "method": {"name": "harmonic modes at Γ, from force constants by perturbation theory in r²SCAN", "program": "The DFT code, with our own scripts for the modes and their symmetries", "known_error": "In our tests on 8 metals, half of 23 measured Raman lines were met within 2.1%, but three were 13 to 15% off."}, "notes": ["The lines' areas aren't calculated.", "The k-points can move a metal's low modes far: in our tests a denser mesh raised one by half in one metal, and made a large imaginary one real in another."], "caution": "Some of these results are doubtful; see the notes after them.", "values": {"lines_allowed_by_symmetry": 1, "strongest_line_cm-1": 125, "strongest_line_percent_of_area": null, "strongest_line_efficiency_1e-9_per_cm_per_sr": null, "total_efficiency_1e-9_per_cm_per_sr": null, "lines": [{"frequency_cm-1": 125, "symmetry": "T2g", "kinetic_energy_and_motion": "In 100%"}], "optical_modes_by_where_symmetry_allows_them": {"Raman": "T2g", "infrared": "2T1u"}}, "structure": {"cell": {"a": 6.553}, "sites": [["Li", "4a", 0, 0, 0], ["Pd", "4b", 0.5, 0.5, 0.5], ["In", "8c", 0.25, 0.25, 0.25]], "relaxed_in": "r²SCAN", "starting_structure": "a calculated one from the Materials Project"}, "ground_state": {"method": "r²SCAN", "program": "dft", "energy_above_hull_meV_per_atom": 7, "magnetic_order": "none"}, "notes_on_the_results": {"notes": ["In r²SCAN the crystal has no gap, so any laser would be in resonance.", "A separate calculation of its harmonic spectrum, by frozen waves, found no imaginary mode at its own wavevectors."]}, "run_times": {"this_property": ["r²SCAN DFPT Γ-point phonons with their ground state (4 atoms, 14×14×14 k-mesh): 89 s on 16 vCPUs (Intel Xeon)."]}}